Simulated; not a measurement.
{"formula": "Ti3MnCo2", "space_group": "P4/mmm", "property": "optical response and colour of a metal", "method": {"name": "r²SCAN", "program": "dft", "known_error": "In our tests on 21 metals, its reflectance near 633 nm missed the measured one by 4 percentage points in the median, but by 19 to 28 in copper, TiN and AuAl₂, and in an earlier test by 38 in VN."}, "notes": ["The spectrum is that of independent particles, without local fields or spin–orbit coupling. The free electrons' damping isn't calculated, but taken as 0.1 eV. The transitions between bands are smeared by 0.1 eV, and their lifetimes, which would smooth peaks and dips, are left out.", "A reflectance is a flat surface's at normal incidence, and the colour is that of its mirror reflection in daylight. They and ε are means over polarisations. The film is free-standing and has that mean ε, and the sunlight is AM1.5G. The sphere is far smaller than the wavelength, and a value for a range is a mean over photon energy.", "These are the figures of the magnetic order that is given, and can change much with that order. The plasma energy and colour can be far off if the moments are false.", "The lowest plasmon is taken as the first energy at which ε₁ rises through zero with an ε₂ under 2, or under 5 if that zero is sharp. The strongest peak of energy loss can lie far higher. Over 8 eV ε₁ often grazes zero, so the plasmon can be many eV wide, and another zero could have counted. Its energy hasn't been tested against measurement.", "The remaining notes are on the crystal's structure and ground state.", "r²SCAN puts the magnetic metals Cr, Fe and Co too low in energy beside many of their compounds, so one that has been made can seem unstable, most of all where that element is among its competing phases.", "r²SCAN can give a metal moments that are too large, or that the real one lacks, and can choose the wrong order."], "values": {"unscreened_plasma_energy_of_free_electrons_eV": 4.15, "least_unscreened_plasma_energy_over_polarisations_eV": 4.0, "polarisation_of_plasmon_and_onset": "none, as they are those of the mean ε", "lowest_plasmon_eV": 15.96, "interband_onset_eV": null, "reflectance_percent": {"450 nm": 56, "550 nm": 55, "633 nm": 53, "650 nm": 54}, "permittivity_at_633_nm": {"ε1": 14, "ε2": 26}, "interband_ε2": {"0.5 eV": 26, "0.75 eV": 19, "1 eV": 16, "1.25 eV": 19, "1.5 eV": 23, "2 eV": 26, "3 eV": 29, "5 eV": 9.9}, "colour_CIELAB": {"L*": 79, "a*": 0, "b*": -2, "C*": 2}, "sunlight_absorbed_by_an_opaque_piece_percent": 45, "daylight_through_a_10_nm_film_percent": 15, "width_of_hyperbolic_range_eV": 0.0, "absorption_of_a_small_sphere_in_water_um2_per_um3": {"400 to 700 nm": 7.7, "700 to 1350 nm": 3.8}, "mean_interband_ε2_from_800_to_2500_nm": 19}, "structure": {"cell": {"a": 2.973, "c": 8.926}, "sites": [["Ti", "1a", 0, 0, 0], ["Ti", "2g", 0, 0, 0.3395], ["Mn", "1d", 0.5, 0.5, 0.5], ["Co", "2h", 0.5, 0.5, 0.1646]], "relaxed_in": "r²SCAN", "starting_structure": "a calculated one from the Open Quantum Materials Database"}, "ground_state": {"method": "r²SCAN", "program": "dft", "energy_above_hull_meV_per_atom": 2, "magnetic_order": "ferromagnetic"}, "notes_on_the_results": {"notes": ["The free electrons' plasma energy is 4.15 eV (4.0 across c and 4.4 along c). The mean ε₁ first rises through zero at 0.83 eV, but with an ε₂ of 21 that is too damped to count as a plasmon. The lowest zero that is sharp, or has little loss, is the plasmon at 15.96 eV.", "Up to 8 eV, the mean ε₂ of the transitions between bands has a local peak of 29 at 3.0 eV. It is already over 1 at 0.3 eV, the lowest energy that is looked at, so no onset is given. A clear window, in which it stays under 1 just above the plasmon, is looked for only where the plasmon lies under 5 eV.", "Between 0.5 and 5 eV, a small sphere of it in water absorbs with its most prominent peak at 1.07 eV, where its cross-section for each volume is 4.0 μm² per μm³ and ε is 1.1 + 16i for the polarisation that absorbs most. By 5 eV that cross-section has risen further, to 41. The sphere's plasmon needs ε₁ near −3.5 and a small ε₂.", "From 0.78 eV to 1.05 eV, ε₁ is negative for one polarisation and positive for another, and that is the widest of several such stretches. But to count as hyperbolic it has to be larger in size than ε₂ in both, and no such range is 0.05 eV wide. Within that stretch it comes nearest at 0.85 eV, where ε is 5.3 + 18i across c and −7.6 + 27i along c."]}, "run_times": {"this_property": ["r²SCAN single point with independent-particle optics (6 atoms, 1,152 k-points, 56 empty bands, k·p interpolation between the k-points, spin-polarised): 14 min on 4 vCPUs (AMD EPYC)."]}}